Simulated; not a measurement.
{"formula": "Fe5Al8", "space_group": "I-43m", "property": "Bader charges", "method": {"name": "r²SCAN, with Bader's analysis of the density", "program": "our DFT code", "known_error": "In our tests on over 100 crystals, our DFT code's and VASP's mean charges of an element differed by 0.01 e in the median, and by about 0.3 e at most, in perchlorates, where our DFT code's match a calculation with all the electrons."}, "notes": ["Sites are numbered by element in the order of the structure's list, and are given only where an element's atoms differ by 0.05 e or more.", "A Bader charge is not an oxidation state: in a salt it's usually smaller, and in an alloy it also counts how the atoms share the space.", "Our own script averages the atoms' charges, and gives any maximum of the density on a bond between two like atoms of a non-metal or metalloid to those atoms.", "Electrons between the atoms, as in an electride, count as an atom's unless the density has a maximum there.", "The remaining notes are on the crystal's structure and ground state.", "r²SCAN puts the magnetic metals Cr, Fe and Co too low in energy beside many of their compounds, so one that has been made can seem unstable, most of all where that element is among its competing phases.", "r²SCAN can give a metal moments that are too large, or that the real one lacks, and can choose the wrong order."], "structure": {"cell": {"a": 8.81}, "sites": [["Fe", "8c", 0.1687, 0.1687, 0.1687], ["Fe", "12e", 0.3592, 0, 0], ["Al", "8c", 0.3945, 0.3945, 0.3945], ["Al", "24g", 0.1893, 0.1893, 0.4619]], "relaxed_in": "r²SCAN", "starting_structure": "a calculated one from the Materials Project"}, "values": {"mean_charges_e": {"Fe": -1.45, "Al": 0.91}, "charges_of_unlike_sites_e": {"Fe1": -2.28, "Fe2": -0.9, "Al1": 1.08, "Al2": 0.85}, "mean_basin_volumes_Å3": {"Fe": 17.8, "Al": 10.3}}, "ground_state": {"method": "r²SCAN", "program": "our DFT code", "energy_above_hull_meV_per_atom": 43, "magnetic_order": "antiferromagnetic"}, "run_times": {"this_property": ["Our DFT code, r²SCAN single point with Bader charges (52 atoms, 128 k-points, spin-polarised): 3.0 min on 16 vCPUs (AMD EPYC)."]}}